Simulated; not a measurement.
{"formula": "BaAg2GeSe3S", "space_group": "P1", "property": "dielectric response", "method": {"name": "r²SCAN perturbation theory for the field, and r²SCAN+rVV10 finite displacements for the vibrations, at 0 K", "program": "dft", "known_error": "In our tests against measurements, in r²SCAN, electronic permittivities over 5, in transition metals' compounds, were typically 16% too high (12 crystals), and static ones under 20 in those compounds were 13% off (10, mostly measured at room temperature)."}, "notes": ["In our tests on crystals that have gaps under 1.5 eV and no Pb or Bi, the electronic permittivity was up to 40% off.", "The indices and the reflectance, at normal incidence, hold well below the gap and above the vibrations, and the polarisability is by Clausius and Mossotti's relation. A single permittivity is a mean over directions, and the single index and the reflectance follow from the mean electronic permittivity. The principal indices are listed lowest first, and the birefringence is their spread.", "Tensors have x along a and y in the plane of a and b, and a Born tensor is that of the atom at its site's listed position, with a row for each direction of the field. An element's sites are numbered in the structure's order.", "The listed frequencies are harmonic, at Γ and transverse, with each degenerate set given once. Stability away from Γ wasn't calculated.", "The static permittivity is for a cell that keeps its shape, so it leaves out any part from a piezoelectric strain.", "The remaining notes are on the crystal's structure and ground state.", "r²SCAN+rVV10 puts Cu's and Ag's filled d levels too high, so such a compound's gap is typically 0.6 to 1.1 eV too narrow, and can close."], "caution": "Some of these results are doubtful; see the notes after them.", "values": {"static_permittivity": 12.1, "electronic_permittivity": 6.82, "ionic_permittivity": 5.28, "refractive_index": 2.61, "principal_refractive_indices": [2.48, 2.629, 2.721], "birefringence": 0.241, "reflectance_below_the_gap": 0.199, "electronic_polarisability_Å3_per_formula_unit": 32.3, "static_permittivity_tensor": [[11.4, -1.3, -1.0], [-1.3, 11.8, 1.2], [-1.0, 1.2, 13.2]], "electronic_permittivity_tensor": [[6.68, -0.48, 0.22], [-0.48, 6.59, -0.12], [0.22, -0.12, 7.2]], "born_charges_e": [{"site": "Ag1", "mean": 1.12, "tensor": [[1.17, -0.35, 0.05], [-0.38, 1.01, -0.04], [-0.03, -0.02, 1.19]]}, {"site": "Ag2", "mean": 1.05, "tensor": [[0.96, -0.29, -0.07], [-0.31, 0.76, 0.08], [0.07, 0.03, 1.41]]}, {"site": "Ba", "mean": 2.8, "tensor": [[2.86, 0.16, -0.22], [0.17, 2.83, 0.18], [-0.19, 0.18, 2.72]]}, {"site": "Ge", "mean": 2.72, "tensor": [[2.69, 0.14, 0.23], [0.14, 2.77, -0.16], [0.22, -0.22, 2.71]]}, {"site": "Se1", "mean": -1.85, "tensor": [[-1.36, -0.14, -0.15], [-0.01, -1.82, -0.07], [-0.05, -0.18, -2.37]]}, {"site": "Se2", "mean": -1.85, "tensor": [[-1.69, -0.09, -0.01], [-0.18, -1.52, 0.17], [0.15, 0.03, -2.36]]}, {"site": "Se3", "mean": -1.91, "tensor": [[-1.95, 0.31, -0.06], [0.3, -2.17, -0.28], [-0.17, 0, -1.62]]}, {"site": "S", "mean": -2.08, "tensor": [[-2.69, 0.25, 0.23], [0.26, -1.85, 0.11], [0.01, 0.16, -1.69]]}], "infrared_active_frequencies_cm-1": [36, 43, 48, 52, 53, 70, 88, 98, 114, 119, 127, 137, 148, 157, 173, 195, 226, 242, 273, 278, 373], "permittivity_that_each_adds": [0.15, 0.2, 0.32, 0.08, 0.24, 1.45, 0.12, 0.51, 0.43, 0.19, 0.12, 0.12, 0.02, 0.05, 0.34, 0.16, 0.03, 0.19, 0.2, 0.17, 0.18], "other_optical_frequencies_cm-1": [], "highest_polar_longitudinal_frequency_cm-1": 389}, "structure": {"cell": {"a": 6.412, "b": 6.456, "c": 6.472, "alpha": 112.32, "beta": 114.46, "gamma": 101.35}, "sites": [["Ag", "1a", 0, 0, 0], ["Ag", "1a", 0.3587, 0.3601, 0.9683], ["Ba", "1a", 0.1812, 0.6716, 0.4926], ["Ge", "1a", 0.6652, 0.178, 0.4909], ["Se", "1a", 0.0225, 0.5324, 0.8766], ["Se", "1a", 0.6435, 0.1465, 0.1062], ["Se", "1a", 0.7098, 0.8253, 0.4944], ["S", "1a", 0.3199, 0.1973, 0.4829]], "relaxed_in": "r²SCAN+rVV10", "starting_structure": "a calculated one from the Open Quantum Materials Database"}, "ground_state": {"method": "r²SCAN+rVV10", "program": "dft", "energy_above_hull_meV_per_atom": 3, "magnetic_order": "none"}, "notes_on_the_results": {"notes": ["The least direct gap is only 0.57 eV in r²SCAN+rVV10, whose gaps are usually too narrow, so the electronic permittivity and the figures that grow with it may be too large. In our tests r²SCAN's ε∞ was 7% above measurement in GaAs, but 29% in Cu₂O, whose band edge has d states.", "Of the 5.28 that the ions add to the mean permittivity, 1.45 comes from the vibration at 70 cm⁻¹ (kinetic energy 52% Ag, 24% Se and 15% Ba), 0.51 from that at 98 cm⁻¹ (43% Ba, 26% Se and 20% Ge) and 0.43 from that at 114 cm⁻¹ (52% Se and 38% Ba). The lowest vibration that adds 0.1 or more is at 36 cm⁻¹ (38% Ag, 35% Ba and 26% Se), and adds 0.15. The polar vibrations' mean frequency, weighted by what each adds and taken over inverse squares, is 75 cm⁻¹.", "The lowest optical vibration's kinetic energy is 38% Ag, 35% Ba and 26% Se, and the highest one's 72% S and 27% Ge."]}, "run_times": {"this_property": ["r²SCAN+rVV10 finite-difference Γ-point phonons with their ground state (8 atoms, 6×6×6 k-mesh): 5.7 min on 16 vCPUs (AMD EPYC).", "r²SCAN DFPT permittivity and Born charges with their ground state (8 atoms, 6×6×6 k-mesh, further k-points of its own for the field's response): 3.8 min on 16 vCPUs (AMD EPYC).", "Together these used 2.5 vCPU-hours."]}}